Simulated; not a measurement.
{"formula": "ZrTi2Sn", "space_group": "Cmcm", "property": "electric field gradients and quadrupole couplings", "method": {"name": "r²SCAN", "program": "dft", "known_error": "In our tests on 74 crystals, none a known magnet or with a U, 83 quadrupole couplings lay typically 10% from the measured ones, but small ones can be far off, and in four salts with nearly degenerate d orbitals Fe's Mössbauer splittings were mostly 1.6 to 3 times too large."}, "notes": ["The gradients are for atoms at rest. Vzz is the tensor's principal value of largest size. A coupling is the size of eQVzz/h, for the isotope's tabulated quadrupole moment Q (Stone, IAEA, INDC(NDS)-0833, 2021). A site's number counts its element's sites in the structure's order.", "Spin–orbit coupling is left out, which can move the gradients at and beside Sn. In our tests it moved some heavy elements' by next to nothing, and Bi's in Bi₂Se₃ by over half.", "The gradients are those of the magnetic state, whose order, uneven filling of the orbitals or slight distortion can give a site a gradient or an asymmetry that the structure's symmetry forbids. Where it makes a site's atoms differ, the largest is given. An NQR line leaves out the hyperfine field of that order, which would split it."], "caution": "Some of these results are doubtful; see the notes after them.", "values": {"sites": {"Zr": {"Vzz_1e21_V_per_m2": -2.95, "asymmetry": 0.04, "isotope": "91Zr", "quadrupole_coupling_size_MHz": 12.5, "highest_NQR_line_MHz": 3.76}, "Ti1": {"Vzz_1e21_V_per_m2": -1.7, "asymmetry": 0.05, "Vzz_axis": "along b", "isotope": "49Ti", "quadrupole_coupling_size_MHz": 10.1, "highest_NQR_line_MHz": 2.17}, "Ti2": {"Vzz_1e21_V_per_m2": -1.8, "asymmetry": 0.04, "Vzz_axis": "along b", "isotope": "49Ti", "quadrupole_coupling_size_MHz": 10.8, "highest_NQR_line_MHz": 2.3}, "Sn": {"Vzz_1e21_V_per_m2": -1.01, "asymmetry": 0.11}}}, "structure": {"cell": {"a": 3.995, "b": 20.075, "c": 4.014}, "sites": [["Zr", "4c", 0, 0.1964, 0.25], ["Ti", "4c", 0, 0.5505, 0.25], ["Ti", "4c", 0, 0.9494, 0.25], ["Sn", "4c", 0, 0.3436, 0.25]], "relaxed_in": "r²SCAN", "starting_structure": "a guess, made by putting other elements into another crystal's structure, and relaxing or resizing it with learned potentials"}, "ground_state": {"method": "r²SCAN", "program": "dft", "energy_above_hull_meV_per_atom": 0, "magnetic_order": "antiferromagnetic", "kind_of_order_is_decided_in_this_method": false}, "notes_on_the_results": {"notes": ["At Zr and Sn, a coarser mesh of k-points may change the gradient by up to a quarter, or by 0.04 × 10²¹ V/m² where it is small.", "The remaining notes are on the crystal's structure and ground state.", "The magnetic order is undecided, since the lowest states are too close to rank with confidence. Only some starts reach its moments, and DFT often gives such a metal moments that the real one lacks, so this one's may not be real."]}, "run_times": {"this_property": ["r²SCAN single point with electric field gradients, 2 runs (16 atoms, spin-polarised): 53 s (280 k-points) and 2.0 min (576 k-points) on 16 vCPUs (AMD EPYC)."]}}